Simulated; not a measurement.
{"formula": "Tl2Mn2InSe6", "space_group": "C2/m", "property": "magnetic ground state among collinear orders", "method": {"name": "r²SCAN+rVV10", "program": "dft", "known_error": "On metals of V to Ni other than oxides and halides in our tests, it told rightly whether a magnet has a net moment or is an antiferromagnet in 82 of 96, made strong magnets' net moments 14% too large on average, and gave moments to 13 of 22 that have no magnetic order. Its competing phases and elements may have used any of our builds. Put on one zero, their energies agreed within 0.13 meV per atom in nine of ten, but about one magnetic run in fifty ended in another state."}, "notes": ["The moments are spins alone, and a site's is that within a sphere whose radius is about 0.4 of its atom's shortest bond.", "A label such as Se1 counts that element's sites, in the structure's order.", "The values with spin–orbit coupling rest on a further run, with no atom moved and the spins started along c. All the others leave it out.", "The polarisation is averaged over about 0.1 eV.", "Moments that are too large can reverse the polarisation's sign, as they do in iron.", "In our tests, without rVV10, r²SCAN made most magnetic metals' net moments too large, a few by over half. A weak moment can be several times too large, and even a large one may not be real.", "Without a U, r²SCAN+rVV10 can turn an insulating sulfide or selenide with moments into a metal, as r²SCAN did GaV₄S₈ in our tests, though most such metals had no gap in HSE06 either."], "caution": "Some of these results are doubtful; see the notes after them.", "values": {"magnetic_order": "ferromagnetic", "kind_of_order_is_decided_in_this_method": true, "net_moment_μB_per_formula_unit": 7.02, "magnetisation_T": 0.29, "site_moments_μB": {"Mn": 3.72, "In": 0.04, "Se1": -0.13, "Se2": -0.11}, "spin_polarisation_at_fermi_level_percent": 92, "with_spin_orbit": {"sizes_of_spin_moments_μB": {"Mn": 3.72}, "net_spin_moment_μB_per_formula_unit": 7.05}, "without_it_on_the_same_k_points": {"sizes_of_spin_moments_μB": {"Mn": 3.72}, "net_spin_moment_μB_per_formula_unit": 7.04}, "list_of_orders": [{"order": "parallel spins", "energy_meV_per_magnetic_atom": 0}, {"order": "spins opposed in none of the Mn–Mn pairs at 3.76 Å, none at 3.85 Å and half at 7.72 Å", "energy_meV_per_magnetic_atom": 29}, {"order": "spins opposed in half of the Mn–Mn pairs at 3.76 Å, none at 3.85 Å and all at 7.72 Å", "energy_meV_per_magnetic_atom": 36}, {"order": "spins opposed in none of the Mn–Mn pairs at 3.76 Å, all at 3.85 Å and none at 7.72 Å", "energy_meV_per_magnetic_atom": 56}, {"order": "spins opposed in all of the Mn–Mn pairs at 3.76 Å, none at 3.85 Å and none at 7.72 Å", "energy_meV_per_magnetic_atom": 68}]}, "structure": {"cell": {"a": 6.561, "b": 11.378, "c": 7.723, "beta": 104.86}, "sites": [["Tl", "4g", 0, 0.1544, 0], ["Mn", "4h", 0, 0.331, 0.5], ["In", "2c", 0, 0, 0.5], ["Se", "4i", 0.3035, 0, 0.3112], ["Se", "8j", 0.2356, 0.1773, 0.6956]], "relaxed_in": "r²SCAN+rVV10", "starting_structure": "a calculated one from the Alexandria database"}, "ground_state": {"method": "r²SCAN+rVV10", "program": "dft", "energy_above_hull_meV_per_atom": 45}, "notes_on_the_results": {"notes": ["By their coarse meshes of k-points, the list's energies can be several meV off.", "This is the lowest state found from 13 collinear starts. The list's distances and energies, per Mn, are from rougher runs with fewer k-points, on the structure relaxed from parallel spins. With the two compared states relaxed and with the full k-points, the best other state of short period (spins opposed in half of the pairs at 3.76 Å, none at 3.85 Å and all at 7.72 Å) lies 35 meV per Mn higher. An order that turns over less often, as with two layers up and two down, or unevenly, as with one spin in four, lies closer to parallel spins, at +29 meV per Mn in the rougher runs, but isn't counted as the best other state. The list leaves out further states, from +56 up.", "It isn't a half-metal: the minority spin has a gap of 0.55 eV, but the Fermi level lies 0.10 eV below it."]}}